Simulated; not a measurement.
{"formula": "Mn3Ru3ZnP4", "space_group": "P-6m2", "property": "altermagnetism and spin splitting", "method": {"name": "r²SCAN", "program": "dft", "known_error": "Its classing of a given order agreed with a second analysis for all 137 antiferromagnets in our tests, so it is as sure as the calculated order and structure."}, "notes": ["The remaining notes are on the crystal's structure and ground state.", "r²SCAN can give a metal moments that are too large, or that the real one lacks, and can choose the wrong order."], "values": {"is_altermagnet": false, "largest_spin_moment_within_a_sphere_μB": 3.1}, "structure": {"cell": {"a": 7.172, "c": 3.29}, "sites": [["Mn", "3j", 0.5433, 0.4567, 0], ["Ru", "3k", 0.1959, 0.8041, 0.5], ["Zn", "1a", 0, 0, 0], ["P", "1c", "1/3", "2/3", 0], ["P", "3k", 0.8244, 0.1756, 0.5]], "relaxed_in": "r²SCAN", "starting_structure": "a calculated one from the Open Quantum Materials Database"}, "ground_state": {"method": "r²SCAN", "program": "dft", "energy_above_hull_meV_per_atom": 67, "magnetic_order": "antiferromagnetic"}, "notes_on_the_results": {"notes": ["In the calculated order, spins are parallel out to 2.65 Å, and opposed in all of the Mn–Mn pairs at 3.29 Å and in all at 4.23 Å. The real crystal's pattern can be another.", "It isn't an altermagnet, since a translation takes one spin's atoms to the other's, which makes the two spins' bands the same at every k-point. None of the orders that were searched is one."]}}